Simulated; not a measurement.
{"formula": "C11H12O4", "space_group": "Cc", "property": "orbital make-up of the electronic states", "method": {"name": "r²SCAN+rVV10, with Löwdin's projections of the states", "program": "our DFT code", "known_error": "In our tests on 61 crystals, our DFT code and VASP agreed within 0.05 eV on a centre and 1 point on a share nine times in ten, but another choice of orbitals often changes a share by 10 to 60% of itself, and typically moves a centre by 0.1 eV, or by 0.3 for an early metal's d and 0.7 for a metal's p."}, "notes": ["Our DFT code projects the states on free atoms' orbitals, made orthogonal by Löwdin's method, and our own script averages over energy, so counts and shares are approximate.", "A shell's centre is the mean energy of the middle 80% of its filled states, over all its element's atoms, and its marks are the means around their 10% and 90% points. Its count includes its share of the bonds, so a formally empty shell has one too.", "Energies are from the valence-band top, and states are counted down to −12 eV. A shell may have gaps between its marks, so its centre is a mean and needn't be a level. Weight in a distant band can pull a mark far out, and the centre too.", "The shares of the highest filled and the lowest empty state are means over any states that are degenerate with them. Those within 0.3 eV can differ, since a flatter band nearby can outweigh that state.", "The rest of the states lies in shells that aren't named, such as most elements' outer s, or in no orbital, as between the atoms.", "The remaining notes are on the crystal's structure and ground state.", "In a crystal of molecules, the gap in r²SCAN+rVV10 was typically 35 to 45% narrower than by G₀W₀ in our tests."], "caution": "Some of these results are doubtful; see the notes after them.", "structure": {"cell": {"a": 5.337, "b": 18.243, "c": 9.433, "beta": 102.95}, "sites": [["C", "4a", 0, 0.0299, 0], ["C", "4a", 0.0053, 0.1039, 0.5825], ["C", "4a", 0.0212, 0.0491, 0.4602], ["C", "4a", 0.1006, 0.1462, 0.112], ["C", "4a", 0.1711, 0.0738, 0.0956], ["C", "4a", 0.194, 0.3707, 0.4372], ["C", "4a", 0.2186, 0.3814, 0.0576], ["C", "4a", 0.2668, 0.4382, 0.8466], ["C", "4a", 0.2671, 0.4434, 0.4239], ["C", "4a", 0.3652, 0.3259, 0.5339], ["C", "4a", 0.3782, 0.2227, 0.8744], ["H", "4a", 0.001, 0.2373, 0.3372], ["H", "4a", 0.0887, 0.082, 0.6904], ["H", "4a", 0.1078, 0.1543, 0.5688], ["H", "4a", 0.1181, 0.4244, 0.104], ["H", "4a", 0.1892, 0.0588, 0.4147], ["H", "4a", 0.1697, 0.3281, 0.0956], ["H", "4a", 0.1834, 0.2259, 0.808], ["H", "4a", 0.2823, 0.4227, 0.7374], ["H", "4a", 0.3527, 0.0521, 0.1549], ["H", "4a", 0.3189, 0.2691, 0.5491], ["H", "4a", 0.3951, 0.166, 0.2684], ["H", "4a", 0.3744, 0.2324, 0.9881], ["O", "4a", 0.1214, 0.4939, 0.3337], ["O", "4a", 0.1327, 0.3823, 0.9], ["O", "4a", 0.2593, 0.1935, 0.2028], ["O", "4a", 0.4639, 0.1499, 0.8554]], "relaxed_in": "r²SCAN+rVV10", "starting_structure": "a measured one from the Crystallography Open Database"}, "values": {"filled_shells": {"C 2p": {"electrons_per_atom": 2.7, "centre_eV": -5.83, "lower_mark_eV": -10.0, "upper_mark_eV": -1.9}, "H 1s": {"electrons_per_atom": 0.7, "centre_eV": -6.28, "lower_mark_eV": -10.5, "upper_mark_eV": -3.3}, "O 2p": {"electrons_per_atom": 4.4, "centre_eV": -5.23, "lower_mark_eV": -9.5, "upper_mark_eV": -1.9}}, "shares_within_0.3_eV_of_the_valence_band_top_percent": {"C 2p": 60, "O 2p": 37, "H 1s": 2, "the rest": 2}, "shares_within_0.3_eV_of_the_conduction_band_bottom_percent": {"C 2p": 81, "H 1s": 5, "O 2p": 4, "the rest": 9}, "shares_of_the_highest_filled_state_percent": {"C 2p": 56, "O 2p": 41, "H 1s": 1, "the rest": 2}, "shares_of_the_lowest_empty_state_percent": {"C 2p": 78, "H 1s": 8, "O 2p": 3, "the rest": 11}}, "ground_state": {"method": "r²SCAN+rVV10", "program": "our DFT code", "energy_above_hull_meV_per_atom": 227, "magnetic_order": "none"}, "notes_on_the_results": {"notes": ["What a shell has below the lowest energy that is counted, as in the 2s bands of N, O and F, is left out, so its count can be short. That limit may run through a band here, so the marks and centres of H 1s may depend on it.", "The remaining notes are on the crystal's structure and ground state.", "Its volume ends 5% smaller than in the measured structure from which it began. The calculation leaves out thermal and zero-point expansion."]}, "run_times": {"this_property": ["Our DFT code, r²SCAN+rVV10 single point with density of states (54 atoms, 75 k-points, 726-point k-mesh for the density of states): 2.6 min on 16 vCPUs (AMD EPYC)."]}}